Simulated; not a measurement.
{"formula": "CuGeTeO6", "space_group": "C2/c", "property": "magnetic ordering temperature, exchange couplings and magnons", "method": {"name": "r²SCAN+U (U = 3 eV on Cu) fit to collinear orders' energies, with a classical Monte Carlo", "program": "The DFT code and UppASD 6.0.2", "known_error": "Our tests had too few crystals with such spins to give its error."}, "notes": ["These values belong to the calculated collinear order, which may well not be the real one, and another order would have others.", "The couplings are from the energies of collinear orders, with the relaxed crystal held. 16 runs were made, in cells of up to 36 atoms. The k-meshes have 24 to 48 points.", "Without a U, this fit gave KCuF₃ five times its measured temperature, so with spins on Cu its temperatures may be far too high.", "The model leaves out anisotropy, which can hold a collinear order against a small gain.", "The Curie–Weiss temperature is much rougher than an ordering temperature, and can have the wrong sign where couplings compete.", "A coupling's neighbours are the number of such pairs that an atom of its first site has, on average.", "With the same couplings, quantum spins S would have mean-field and Curie–Weiss temperatures (S + 1)/S times as large as these classical ones.", "With a U the couplings and magnons may still be too strong. Classical spins order too low, which can hide that in the temperature.", "The values leave out spin–orbit coupling.", "The remaining notes are on the crystal's structure and ground state.", "In our tests on ten oxides and oxychlorides of divalent Cu, the gap in r²SCAN with a U missed measured ones by 0.4 eV on average, and was from 1.0 too narrow to 0.4 too wide.", "r²SCAN+U can choose the wrong magnetic order, or give one to a crystal that really has none.", "With a U, an order of the d orbitals can distort a crystal far more than it really does."], "caution": "Some of these results are doubtful; see the notes after them.", "values": {"neel_temperature_K": null, "mean_field_temperature_K": null, "curie_weiss_temperature_K": -8.4, "model_keeps_the_order": false, "magnon_bandwidth_meV": null, "mean_spins_with_what_they_induce_μB": {"Cu": 1.0}, "chief_couplings": [{"pair": "Cu–Cu", "distance_Å": 4.96, "neighbours": 2, "spins": "parallel", "J_meV": 0.05}, {"pair": "Cu–Cu", "distance_Å": 5.0, "neighbours": 2, "spins": "parallel", "J_meV": -0.16}, {"pair": "Cu–Cu", "distance_Å": 6.68, "neighbours": 2, "spins": "opposed", "J_meV": -0.86}, {"pair": "Cu–Cu", "distance_Å": 6.72, "neighbours": 4, "spins": "opposed", "J_meV": -0.06}]}, "structure": {"cell": {"a": 4.962, "b": 8.68, "c": 9.024, "beta": 90.41}, "sites": [["Cu", "4a", 0, 0, 0], ["Ge", "4e", 0, 0.3103, 0.25], ["Te", "4e", 0, 0.6422, 0.25], ["O", "8f", 0.143, 0.4754, 0.1348], ["O", "8f", 0.1711, 0.1557, 0.1308], ["O", "8f", 0.1848, 0.2042, 0.6384]], "relaxed_in": "r²SCAN+U (U = 3 eV on Cu)", "starting_structure": "a calculated one from the Alexandria database"}, "ground_state": {"method": "r²SCAN+U", "program": "dft", "energy_above_hull_meV_per_atom": 31, "magnetic_order": "antiferromagnetic"}, "notes_on_the_results": {"notes": ["They are fitted to E = −Σ J e·e over pairs of unit vectors, so a positive J favours parallel spins. There are 7 couplings, out to 9.0 Å, which take in those of longer bonds. Of the couplings, 3 are too small to tell from none, and taken as none. The fit has no separate term for 5 bonds within that reach, the shortest at 6.73 Å, so their couplings are either missing or taken in by others. The fit misses the energies by 0.02 meV per spin, where those energies span 2.0 meV per spin. One of the orders lies 0.08 meV per spin below the calculated order.", "All of one atom's couplings add up to: Cu +1.74 meV. In such a sum each counts as positive where it favours this order. In the model, parallel spins lie 2.0 meV per spin above this order, with the structure held.", "Cooled in UppASD, the model ends in another collinear order, 0.07 meV per spin below this order. That gain is 7.0% of the cooled state's energy. In that state the Cu–Cu pairs at 5.00 Å that are parallel in this order have a mean cosine of −1.00, and the Cu–Cu pairs at 6.72 Å that are opposed in this order have a mean cosine of +1.00.", "In a classical Monte Carlo (UppASD) the cooled state orders at 2.7 K, against 7.2 K in mean field. Since that state isn't the collinear order that was calculated, neither of its temperatures is given as a value. In one direction the order has next to no stiffness, so the Monte Carlo's figure depends much on the shape of the sample that was simulated, and isn't given as a value.", "The remaining notes are on the crystal's structure and ground state.", "The crystal's relaxation began in space group P-31c with 18 atoms in the primitive cell, and didn't keep that symmetry."]}, "run_times": {"this_property": ["r²SCAN+U single point, 15 runs (spin-polarised): from 12 s (18 atoms, 48 k-points) to 30 s (36 atoms, 36 k-points) on 16 vCPUs (AMD EPYC), summing to 4.5 min.", "r²SCAN+U single point (18 atoms, 48 k-points, spin-polarised): 16 s on 4 vCPUs (AMD EPYC).", "UppASD, classical Heisenberg Monte Carlo temperature scan with the model's ground state (2 spins and 10 couplings per cell, supercells of some thousands of spins): 25 s on 16 vCPUs (AMD EPYC).", "Together these used 79 vCPU-minutes."]}}